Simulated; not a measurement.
{"material": "amorphous SiO₂/largely crystalline HfO₂ with an oxide layer of 75% Be and 25% Ca", "family": "dipole layers between amorphous silica and largely crystalline hafnia", "design": {"dopant": "Be", "codopant": "Ca", "share": 25}, "added_cations_1e14_per_cm2": {"Be": 5.44, "Ca": 1.81}, "method": "Learned potentials made this structure. NEP89 quenched the two films, and PET-MAD relaxed them, and then, with every mass set to 25 u, melted the middle of the stack at 5000 K, held it at 3200 K for 4.5 ps, cooled it to 1400 K in 9 ps and then to 100 K, and relaxed it. r²SCAN at 500 eV (PAW, Γ point, dipole correction) then relaxed it for up to 12 steps, towards 0.12 eV/Å. Atoms tagged 0 stayed where the potentials put them, and those tagged 2 moved as one body. The undoped stacks' and crystalline oxides' values were calculated beforehand in the DFT code, with the same PAW files. A threshold shift is the vacuum step of a blank, which is the same stack with a layer of HfO₂, less this stack's.", "check_against_measurements": "This method missed its check: for six elements, differences between mean shifts were 0.32 V off, where 0.25 was allowed and predicting no change gives 0.44. That supports a large change's direction, and not its size. The other quantities are unchecked. No measured shift was compared for Be. No measured shift was compared for Ca.", "limits": "There is no silicon channel, gate metal or fixed charge, and the layer was put at the interface by hand. The potentials have no explicit long-range electrostatics. PET-MAD's energies favour large dipoles more than r²SCAN's do, so it probably exaggerates differences between layers. The slab's free faces can set its gap. The melt's height is fixed by an assumed volume for each oxide, which the added thickness mostly repeats.", "note": "This is one small glass. Its step scatters from glass to glass by 0.6 to 1.2 V, depending on the layer, so only the mean of many is a prediction. A state's shares are as the DFT code divides it among the atoms, and another division would give other shares.", "zero_of_the_shifts": "The blank only adds HfO₂ to HfO₂, which should shift nothing, yet its vacuum step lies 0.26 ± 0.05 V from that of the stack with no layer, for an unknown cause. So the zero of these shifts is unsure by about that much, and those from the blank were mostly more negative than the measured ones. This layer's mean shift is negative from the blank and positive from the stack with no layer, so the calculation doesn't show which way it moves a threshold.", "threshold_shift_of_all_cells_V": {"mean": -0.222, "standard_error": 0.069, "cells": 128, "mean_from_the_stack_with_no_layer": 0.042}, "r2SCAN": {"vacuum_step_hafnia_less_silica_eV": -1.533, "slab_gap_eV": 4.292, "highest_filled_state_shares": {"O": 0.94, "Si": 0.04, "Hf": 0.01, "Be": 0.02, "Ca": 0.0}, "lowest_empty_state_shares": {"O": 0.39, "Si": 0.0, "Hf": 0.61, "Be": 0.0, "Ca": 0.0}, "threshold_shift_V": -0.037, "largest_force_left_eV_per_angstrom": 0.098, "dopants": {"Be": {"effective_coordination_number": 3.22, "oxygen_bond_angstrom": 1.576, "share_of_its_oxygens_on_Si": 0.29, "share_of_its_oxygens_on_Hf": 0.76}, "Ca": {"effective_coordination_number": 4.14, "oxygen_bond_angstrom": 2.296, "share_of_its_oxygens_on_Si": 0.44, "share_of_its_oxygens_on_Hf": 0.56}}, "Si_O_Si_bridges": 44, "oxygens_on_one_Si": 8, "O_O_bonds": 0}, "structure_from_the_learned_potentials": {"cell_angstrom": [10.5, 10.5, 28.0], "elements": "O Si Si O O Si Si O O Si O O O O O O Si Si O O O O O Si O O O O O Si O O Si Si Si O O O O O Si O Si O O Si O Si O O O O O O Si Si Si O Si O Si O O O O O Si Si Si O O O O O O O Hf O O Hf Hf O Hf O Hf O O Hf O O O Hf O O Hf O Hf O O Hf O O O O Hf O O O Hf Hf O O O Hf O Hf O Hf O O O Hf O Hf O Hf O O O Hf O O Hf O O Hf O Hf O O O Hf O O O Be O O Be Be O O Be O O Ca Ca Be O Be", "tags": "0111011010010010000011001111000001011000110100110100011000110100110110001221211212112121121222211112112222122112222121112112211212111221221121221111111111111111", "positions_angstrom": [[3.617, 1.126, 7.446], [0.172, 2.965, 10.776], [7.682, 0.487, 11.735], [8.13, 0.913, 10.277], [2.63, 7.328, 5.619], [7.045, 5.493, 11.603], [2.882, 1.95, 11.504], [6.095, 4.151, 5.856], [7.377, 6.434, 12.845], [1.507, 3.139, 6.242], [9.418, 0.23, 6.073], [1.904, 8.235, 10.05], [2.141, 4.634, 6.003], [0.182, 6.115, 6.065], [6.133, 2.791, 10.17], [10.441, 2.784, 5.91], [6.279, 2.517, 6.047], [1.749, 6.162, 6.395], [7.219, 9.412, 6.925], [8.988, 1.961, 7.996], [4.751, 10.05, 13.36], [8.088, 2.184, 15.099], [2.459, 2.173, 5.345], [8.832, 9.543, 7.026], [6.422, 4.189, 12.34], [4.848, 8.129, 11.43], [8.347, 5.215, 10.741], [2.029, 7.071, 12.418], [9.32, 8.074, 6.63], [2.61, 7.685, 8.715], [4.846, 8.746, 6.386], [6.202, 2.205, 7.646], [6.778, 5.261, 6.847], [7.114, 7.019, 14.318], [9.443, 6.507, 7.001], [0.11, 1.549, 9.945], [6.644, 1.601, 12.425], [1.699, 2.822, 7.837], [9.465, 6.393, 8.633], [7.808, 2.2, 5.595], [1.068, 7.861, 11.428], [5.97, 6.089, 10.555], [3.26, 8.761, 6.163], [10.419, 6.778, 10.995], [5.09, 1.649, 5.33], [9.194, 1.832, 6.371], [1.678, 3.103, 11.436], [5.66, 9.005, 12.547], [9.324, 9.931, 8.524], [0.025, 4.291, 9.865], [3.969, 6.852, 9.029], [2.619, 8.9, 7.64], [6.53, 4.688, 8.347], [0.404, 9.159, 12.09], [5.817, 2.839, 11.735], [3.077, 2.262, 8.473], [6.088, 8.315, 7.292], [6.265, 6.781, 6.802], [9.725, 5.695, 10.057], [9.586, 2.879, 11.954], [3.602, 1.123, 5.815], [3.03, 1.523, 9.94], [8.343, 5.433, 6.502], [1.749, 6.509, 8.003], [8.834, 0.306, 12.857], [9.116, 4.401, 16.708], [5.746, 3.326, 8.724], [9.312, 0.923, 9.188], [5.196, 7.381, 9.998], [5.972, 8.356, 8.925], [3.092, 10.142, 5.312], [4.138, 3.494, 8.573], [6.123, 1.351, 16.758], [0.209, 7.952, 20.664], [0.258, 9.703, 22.619], [1.403, 9.608, 19.031], [1.624, 9.701, 21.144], [3.971, 7.702, 17.279], [0.456, 0.756, 14.061], [6.873, 2.694, 21.162], [0.212, 7.807, 18.556], [5.461, 0.949, 20.674], [7.892, 2.541, 17.106], [4.067, 2.52, 18.421], [9.464, 4.445, 22.254], [1.139, 8.169, 16.855], [8.316, 9.699, 22.684], [0.003, 4.45, 18.547], [1.09, 4.318, 16.832], [7.984, 4.444, 20.876], [6.649, 2.668, 19.027], [6.873, 6.195, 21.162], [3.059, 9.699, 22.678], [8.318, 6.199, 22.684], [1.624, 2.7, 21.141], [9.368, 9.328, 18.723], [5.511, 8.18, 18.496], [4.219, 2.83, 11.973], [2.819, 10.237, 15.226], [6.876, 9.696, 21.158], [3.673, 7.887, 14.47], [4.182, 9.93, 18.245], [5.503, 2.695, 22.635], [5.457, 4.444, 20.676], [1.622, 6.201, 21.144], [2.739, 7.952, 20.86], [9.254, 6.316, 18.362], [7.987, 7.946, 20.871], [9.463, 7.947, 22.254], [5.299, 4.256, 18.508], [6.194, 6.196, 18.802], [5.458, 7.94, 20.675], [8.317, 2.694, 22.688], [9.465, 0.948, 22.253], [5.503, 6.193, 22.635], [2.443, 9.6, 17.12], [0.207, 4.45, 20.663], [5.377, 0.997, 18.54], [0.06, 3.774, 14.449], [8.395, 6.879, 15.273], [0.26, 2.7, 22.62], [2.454, 2.852, 17.148], [8.557, 0.568, 17.371], [4.206, 4.448, 22.256], [5.502, 9.697, 22.625], [4.071, 6.32, 15.846], [1.27, 6.115, 19.075], [2.741, 0.949, 20.858], [9.421, 2.63, 18.528], [4.206, 7.948, 22.256], [3.862, 4.713, 17.145], [7.147, 8.187, 17.335], [10.306, 0.72, 18.545], [2.737, 4.453, 20.86], [0.259, 6.199, 22.621], [9.595, 2.195, 13.824], [0.212, 0.954, 20.662], [4.207, 0.947, 22.255], [1.379, 0.933, 17.249], [1.42, 2.93, 19.012], [7.99, 0.947, 20.868], [7.763, 6.106, 17.032], [3.06, 2.7, 22.671], [3.06, 6.202, 22.676], [5.988, 6.275, 15.271], [2.137, 0.981, 14.366], [6.552, 8.499, 13.89], [2.806, 5.632, 14.527], [10.394, 10.221, 12.987], [2.724, 6.947, 13.696], [2.583, 2.332, 15.244], [6.673, 4.314, 17.084], [8.004, 9.614, 17.997], [6.8, 9.661, 11.607], [2.56, 1.066, 12.756], [2.169, 3.82, 13.641], [6.499, 0.532, 14.75], [10.397, 4.3, 15.836], [6.687, 9.856, 19.047], [3.671, 9.4, 14.28]]}, "structure_after_r2SCAN": {"cell_angstrom": [10.5, 10.5, 28.0], "elements": "O Si Si O O Si Si O O Si O O O O O O Si Si O O O O O Si O O O O O Si O O Si Si Si O O O O O Si O Si O O Si O Si O O O O O O Si Si Si O Si O Si O O O O O Si Si Si O O O O O O O Hf O O Hf Hf O Hf O Hf O O Hf O O O Hf O O Hf O Hf O O Hf O O O O Hf O O O Hf Hf O O O Hf O Hf O Hf O O O Hf O Hf O Hf O O O Hf O O Hf O O Hf O Hf O O O Hf O O O Be O O Be Be O O Be O O Ca Ca Be O Be", "tags": "0111011010010010000011001111000001011000110100110100011000110100110110001221211212112121121222211112112222122112222121112112211212111221221121221111111111111111", "positions_angstrom": [[3.617, 1.126, 7.446], [0.198, 2.961, 10.715], [7.678, 0.51, 11.703], [8.154, 0.958, 10.265], [2.63, 7.328, 5.619], [7.045, 5.507, 11.583], [2.889, 1.952, 11.48], [6.095, 4.151, 5.856], [7.421, 6.485, 12.787], [1.507, 3.139, 6.242], [9.418, 0.23, 6.073], [1.861, 8.243, 10.023], [2.141, 4.634, 6.003], [0.182, 6.115, 6.065], [6.137, 2.811, 10.176], [10.441, 2.784, 5.91], [6.279, 2.517, 6.047], [1.749, 6.162, 6.395], [7.219, 9.412, 6.925], [8.988, 1.961, 7.996], [4.749, 10.148, 13.293], [8.047, 2.263, 15.006], [2.459, 2.173, 5.345], [8.832, 9.543, 7.026], [6.398, 4.229, 12.348], [4.821, 8.162, 11.404], [8.331, 5.178, 10.717], [2.043, 6.985, 12.302], [9.32, 8.074, 6.63], [2.61, 7.685, 8.715], [4.846, 8.746, 6.386], [6.202, 2.205, 7.646], [6.778, 5.261, 6.847], [7.132, 7.113, 14.232], [9.443, 6.507, 7.001], [0.152, 1.535, 9.901], [6.678, 1.64, 12.41], [1.699, 2.822, 7.837], [9.465, 6.393, 8.633], [7.808, 2.2, 5.595], [1.045, 7.842, 11.403], [5.959, 6.105, 10.555], [3.26, 8.761, 6.163], [10.368, 6.778, 10.997], [5.09, 1.649, 5.33], [9.194, 1.832, 6.371], [1.705, 3.121, 11.366], [5.629, 9.078, 12.484], [9.324, 9.931, 8.524], [0.03, 4.298, 9.828], [3.969, 6.852, 9.029], [2.619, 8.9, 7.64], [6.53, 4.688, 8.347], [0.418, 9.124, 12.135], [5.819, 2.866, 11.738], [3.077, 2.262, 8.473], [6.088, 8.315, 7.292], [6.265, 6.781, 6.802], [9.708, 5.684, 10.047], [9.61, 2.869, 11.886], [3.602, 1.123, 5.815], [3.056, 1.509, 9.927], [8.343, 5.433, 6.502], [1.749, 6.509, 8.003], [8.822, 0.292, 12.827], [9.008, 4.545, 16.574], [5.746, 3.326, 8.724], [9.329, 0.924, 9.176], [5.189, 7.393, 9.991], [5.972, 8.356, 8.925], [3.092, 10.142, 5.312], [4.138, 3.494, 8.573], [6.012, 1.496, 16.632], [0.066, 8.1, 20.534], [0.115, 9.851, 22.489], [1.277, 9.751, 18.907], [1.481, 9.85, 21.014], [3.888, 7.856, 17.125], [0.422, 0.794, 14.036], [6.73, 2.843, 21.032], [0.093, 7.953, 18.426], [5.318, 1.098, 20.544], [7.782, 2.689, 16.984], [3.955, 2.66, 18.285], [9.322, 4.594, 22.124], [1.034, 8.315, 16.73], [8.174, 9.847, 22.554], [-0.103, 4.601, 18.413], [0.984, 4.461, 16.693], [7.841, 4.593, 20.746], [6.526, 2.804, 18.906], [6.73, 6.344, 21.032], [2.916, 9.848, 22.548], [8.176, 6.347, 22.554], [1.481, 2.849, 21.011], [9.247, 9.465, 18.592], [5.4, 8.327, 18.366], [4.224, 2.811, 11.977], [2.784, 10.318, 15.141], [6.733, 9.845, 21.028], [3.666, 7.979, 14.313], [4.064, 10.066, 18.158], [5.36, 2.843, 22.505], [5.314, 4.593, 20.546], [1.48, 6.35, 21.014], [2.596, 8.1, 20.73], [9.144, 6.455, 18.257], [7.844, 8.095, 20.741], [9.32, 8.096, 22.124], [5.184, 4.394, 18.39], [6.08, 6.343, 18.673], [5.316, 8.089, 20.545], [8.174, 2.843, 22.558], [9.322, 1.096, 22.123], [5.36, 6.342, 22.505], [2.342, 9.73, 17.017], [0.064, 4.598, 20.532], [5.26, 1.138, 18.411], [-0.022, 3.842, 14.349], [8.393, 7.021, 15.211], [0.117, 2.849, 22.49], [2.348, 3.007, 17.025], [8.434, 0.698, 17.245], [4.063, 4.597, 22.126], [5.359, 9.846, 22.495], [4.061, 6.44, 15.73], [1.156, 6.261, 18.944], [2.598, 1.097, 20.728], [9.309, 2.77, 18.392], [4.063, 8.096, 22.126], [3.764, 4.862, 17.033], [7.032, 8.344, 17.201], [10.186, 0.858, 18.411], [2.594, 4.602, 20.73], [0.116, 6.347, 22.49], [9.569, 2.222, 13.759], [0.069, 1.103, 20.532], [4.064, 1.096, 22.125], [1.27, 1.075, 17.136], [1.305, 3.083, 18.879], [7.847, 1.096, 20.738], [7.661, 6.238, 16.924], [2.917, 2.848, 22.541], [2.917, 6.35, 22.545], [5.995, 6.372, 15.178], [2.086, 1.049, 14.298], [6.542, 8.574, 13.804], [2.849, 5.687, 14.426], [10.383, 10.226, 12.977], [2.758, 6.98, 13.571], [2.496, 2.432, 15.14], [6.565, 4.447, 16.977], [7.882, 9.758, 17.882], [6.763, 9.715, 11.523], [2.508, 1.05, 12.698], [2.088, 3.931, 13.538], [6.537, 0.541, 14.729], [10.291, 4.438, 15.707], [6.577, 10.006, 18.919], [3.632, 9.502, 14.171]]}, "run_times": ["melt and quench of 2 cells with the learned potential PET-MAD, 64 runs (160 atoms): 3,147 to 11,234 s each on 4 vCPUs (AMD EPYC, Intel Xeon).", "r²SCAN relaxation, 128 runs (160 atoms): 100 to 1,109 s each on 16 vCPUs (AMD EPYC, Intel Xeon).", "HSE06 single point, 4 runs (160 atoms): 388 to 697 s each on 16 vCPUs (AMD EPYC, Intel Xeon)."]}